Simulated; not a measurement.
{"formula": "MgV2O6", "space_group": "C2/m", "property": "relaxed structure and ground state", "method": {"name": "r²SCAN0", "program": "dft", "in_general": "The crystal is relaxed with density functional theory in a plane-wave PAW code, using r²SCAN0, a hybrid of r²SCAN with a quarter of exact exchange, with spin. DFT starts from a learned potential's guess (PET-MAD or PET-OMat) where that lies near the starting structure, and from the starting structure too where the guess goes far. A few collinear magnetic orders are tried wherever a moment survives, and the relaxation keeps the starting symmetry unless such an order lowers it. All this is at 0 K, for perfectly ordered crystals, without zero-point energy, spin–orbit coupling, a Hubbard U or long-range dispersion forces. Here r²SCAN relaxes each crystal first and searches its magnetic orders. r²SCAN0 then relaxes it again on a coarser k-mesh, and its energy is corrected to the usual mesh by the change that r²SCAN shows between the two. In HSE06, where we tested it, that leaves an error of about 2 meV per atom in an insulator, and up to 20 in a metal. Where both functionals give a crystal no moments and a gap of over 0.15 eV, and r²SCAN shows that the coarser mesh displaces its structure, that is corrected in the same way."}, "caution": "Some of these results are doubtful; see the notes after them.", "values": {"volume_Å3_per_atom": 11.23, "density_g_per_cm3": 3.65, "formation_energy_eV_per_atom": -2.663, "band_gap_eV": 5.41, "least_direct_gap_eV": 5.44, "magnetic_order": "none"}, "structure": {"cell": {"a": 9.242, "b": 3.436, "c": 6.762, "beta": 109.73}, "sites": [["Mg", "2a", 0, 0, 0], ["V", "4i", 0.2029, 0, 0.6653], ["O", "4i", 0.0495, 0, 0.7319], ["O", "4i", 0.3011, 0, 0.429], ["O", "4i", 0.3515, 0, 0.8844]], "relaxed_in": "r²SCAN0", "starting_structure": "a measured one from the Crystallography Open Database", "before_relaxation": {"space_group": "C2/m", "cell": {"a": 9.279, "b": 3.502, "c": 6.731, "beta": 111.77}, "sites": [["Mg", "2a", 0, 0, 0], ["V", "4i", 0.1949, 0, 0.6564], ["O", "4i", 0.0393, 0, 0.7236], ["O", "4i", 0.307, 0, 0.4348], ["O", "4i", 0.3483, 0, 0.8867]]}}, "measured": ["Measured at an unlisted temperature: a = 9.279 Å, b = 3.502 Å, c = 6.731 Å and β = 111.77° (Ng and Calvo, Canadian Journal of Chemistry 50, 3619, 1972; COD 1522587). The relaxed volume is 0.5% smaller. In the measured cell, the relaxed fractional coordinates put every atom within 0.09 Å of its measured place."], "notes_on_the_results": {"notes": ["Relaxed MgV₂O₆: space group C2/m, 9 atoms in the primitive cell, 11.23 Å³ per atom, 3.65 g/cm³", "Neighbours: Mg has 6 O (2 at 2.01 and 4 at 2.17 Å) [MgO₆ octahedron, angles 76 to 104°]. V has 5 O (4 at 1.63 to 1.83 and 1 at 2.09 Å) [distorted VO₅ square pyramid]. O1 has 1 V at 1.63 Å and 1 Mg at 2.01 Å. O2 has 3 V (2 at 1.83 and 1 at 2.09 Å, the nearest two 140° apart). O3 has 1 V at 1.65 Å and 2 Mg at 2.17 Å. The shortest V–V distance is 3.17 Å, Mg–V 3.38 Å and Mg–Mg 3.44 Å.", "DFT ends in this structure from the starting structure. From a learned potential's guess it ends in another form, which isn't clearly lower. The other start was tried in r²SCAN alone.", "Formation energy: −2.663 eV per atom, from hcp Mg (space group P6_3/mmc), bcc V (space group Im-3m, ferromagnetic in the lowest state that our search found in r²SCAN0, unlike the real metal) and O₂ molecules.", "Magnetism: no moments.", "r²SCAN had relaxed the crystal to 11.24 Å³ per atom.", "Band gap (r²SCAN0): 5.41 eV, indirect, from a point near k = (0.43, 0.35, 0.34) to the zone-boundary point k = (0.5, 0.5, 0). The least direct gap is 5.44 eV, at a point near k = (0.5, 0.42, −0.58). On this structure r²SCAN's gap is 3.20 eV, from a point near k = (0.43, 0.35, 0.34) to a point near k = (0.62, 0.45, −0.2), and its least direct gap is 3.23 eV. Here k is in the reciprocal axes of the conventional cell."]}, "run_times": {"this_calculation": ["r²SCAN single point, 6 runs (9 atoms): from 3 s (30 k-points) to 9 s (480 k-points) on 4 vCPUs (AMD EPYC), summing to 47 s.", "r²SCAN relaxation, 3 runs (9 atoms): from 6 s (72 k-points, 6 steps) to 10 s (108 k-points, 6 steps) on 4 vCPUs (AMD EPYC), summing to 24 s.", "r²SCAN0 relaxation (9 atoms, 30 k-points, 9 steps): 18 s on 16 vCPUs (AMD EPYC).", "r²SCAN single point with band energies, 3 runs (9 atoms, 108 k-points): from 5 s (bands at 15 k-points) to 8 s (bands at 165 k-points) on 4 vCPUs (AMD EPYC), summing to 19 s.", "r²SCAN0 single point with band energies (9 atoms, 60 k-points, bands at 5 k-points): 10 s on 16 vCPUs (AMD EPYC).", "Together these used 13 vCPU-minutes."]}}